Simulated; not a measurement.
{"formula": "Na4Sc3PuS8", "space_group": "R-3m", "property": "band gap", "method": {"name": "HSE06, without phonons or spin–orbit coupling", "program": "dft", "known_error": "We have no test on such magnets, and in our tests on four magnetic dioxides of actinides HSE06 missed the measured gap by 0.3 eV on average."}, "notes": ["Whether the gap is direct is left open, since the calculated cell is nearly 4 copies of a smaller one, whose bands it folds together.", "Spin–orbit coupling, which is left out, splits a partly filled f shell, and may change this gap markedly.", "The remaining notes are on the crystal's structure and ground state.", "A partly filled 5f shell has several states in r²SCAN, and a calculation can end in one that is up to 0.1 eV per atom above the lowest, with another gap and another ranking of the magnetic orders.", "r²SCAN puts the filled 5f levels of plutonium too high and the empty ones too low, so the real gap may be much wider than r²SCAN's.", "r²SCAN can choose the wrong magnetic order, or give one to a crystal that really has none."], "caution": "The crystal's structure or ground state is in some doubt; see the notes after the results.", "values": {"band_gap_eV": 1.87, "gap_type": null, "least_direct_gap_eV": null, "band_gap_with_spin_orbit_eV": null}, "structure": {"cell": {"a": 7.693, "c": 19.715}, "sites": [["Na", "3a", 0, 0, 0], ["Na", "9e", 0.5, 0, 0], ["Sc", "9d", 0.5, 0, 0.5], ["Pu", "3b", 0, 0, 0.5], ["S", "6c", 0, 0, 0.2388], ["S", "18h", 0.1589, 0.8411, 0.0928]], "relaxed_in": "r²SCAN", "starting_structure": "a calculated one from the Alexandria database"}, "ground_state": {"method": "r²SCAN", "program": "dft", "energy_above_hull_meV_per_atom": 17, "band_gap_eV": 0.81, "band_gap_with_spin_orbit_eV": 0.59, "magnetic_order": "ferromagnetic", "kind_of_order_is_decided_in_this_method": false}, "notes_on_the_results": {"notes": ["HSE06 with spin–orbit coupling isn't set up here for magnets. The change that the coupling makes in r²SCAN would leave a gap of 1.65 eV, but what it does to this partly filled shell there needn't hold in HSE06.", "The remaining notes are on the crystal's structure and ground state.", "The ground state's moments on plutonium are the spins alone, without the orbital moments that spin–orbit coupling brings. The real moments on plutonium, and their order, may be quite different, or they may vanish."]}, "run_times": {"this_property": ["HSE06 single point with band energies, 2 runs (16 atoms, 3×3×3 k-mesh, bands at 8 k-points, spin-polarised): 5.9 to 14 min each on 16 vCPUs.", "PBEsol+U single point, 2 runs (16 atoms, 2×2×2 k-mesh, spin-polarised): 14 to 57 s each on 4 vCPUs (Intel Xeon).", "PBEsol+U search for the lowest filling of the orbitals (16 atoms, 2×2×2 k-mesh, spin-polarised, light settings): 34 s on 4 vCPUs (Intel Xeon).", "Together these used 5.4 vCPU-hours."]}}